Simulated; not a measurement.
{"formula": "C7H6N4Zn", "space_group": "C2/c", "property": "electronic permittivity and Born charges", "method": {"name": "HSE06 perturbation theory, with the ions held, on the structure from r²SCAN+rVV10", "program": "dft", "known_error": "In our tests of HSE06 on 19 crystals without moments, the electronic permittivity was typically 2% from the measured one, and at worst 35% too low, but no tested crystal was molecular or hydrogen-bonded."}, "notes": ["The indices and the reflectance, at normal incidence, hold well below the gap and above the vibrations, and the polarisability is by Clausius and Mossotti's relation. A single permittivity is a mean over directions, and the single index and the reflectance follow from the mean electronic permittivity. The principal indices are listed lowest first, and the birefringence is their spread.", "Tensors have x along a and y in the plane of a and b, and a Born tensor is that of the atom at its site's listed position, with a row for each direction of the field. An element's sites are numbered in the structure's order.", "The structure's stability wasn't tested in HSE06.", "The remaining notes are on the crystal's structure and ground state.", "The gap in r²SCAN+rVV10 is typically 20 to 30% too narrow, by our tests."], "structure": {"cell": {"a": 9.575, "b": 14.187, "c": 7.054, "beta": 118.6}, "sites": [["Zn", "4e", 0, 0.0217, 0.25], ["C", "4e", 0, 0.7179, 0.25], ["C", "8f", 0.1469, 0.3407, 0.8223], ["C", "8f", 0.2166, 0.4009, 0.9999], ["C", "8f", 0.2445, 0.3495, 0.7278], ["N", "8f", 0.1353, 0.0904, 0.1579], ["N", "8f", 0.1538, 0.0582, 0.9901], ["H", "8f", 0.0128, 0.2358, 0.8813], ["H", "8f", 0.1804, 0.4171, 0.12], ["H", "8f", 0.2337, 0.317, 0.5827]], "relaxed_in": "r²SCAN+rVV10", "starting_structure": "a measured one from the Crystallography Open Database"}, "values": {"electronic_permittivity": 2.48, "refractive_index": 1.57, "principal_refractive_indices": [1.513, 1.553, 1.653], "birefringence": 0.141, "reflectance_below_the_gap": 0.05, "electronic_polarisability_Å3_per_formula_unit": 16.6, "electronic_permittivity_tensor": [[2.73, 0, -0.01], [0, 2.29, 0], [-0.01, 0, 2.41]], "born_charges_e": [{"site": "Zn", "mean": 2.07, "tensor": [[2.34, 0, -0.07], [0, 1.81, 0], [0.02, 0, 2.06]]}, {"site": "C1", "mean": 0.24, "tensor": [[0.21, 0, 0.15], [0, 0.29, 0], [0.06, 0, 0.23]]}, {"site": "C2", "mean": -0.19, "tensor": [[-0.06, 0.29, 0.15], [0.16, -0.18, 0], [0.18, -0.02, -0.33]]}, {"site": "C3", "mean": 0.07, "tensor": [[-0.05, 0, -0.05], [0.07, 0.07, 0.2], [0.28, 0.35, 0.19]]}, {"site": "C4", "mean": 0.12, "tensor": [[0.49, 0.27, 0], [0.08, -0.07, 0.14], [-0.3, -0.07, -0.07]]}, {"site": "N1", "mean": -0.68, "tensor": [[-1.33, -0.37, 0.15], [-0.39, -0.43, 0.23], [0.02, 0.18, -0.29]]}, {"site": "N2", "mean": -0.66, "tensor": [[-0.41, -0.36, -0.43], [-0.09, -0.81, -0.44], [-0.37, -0.41, -0.77]]}, {"site": "H1", "mean": -0.01, "tensor": [[-0.06, -0.08, 0.01], [-0.12, 0.03, 0.04], [0.03, -0.01, 0.01]]}, {"site": "H2", "mean": 0.11, "tensor": [[0.05, -0.02, 0.09], [-0.02, 0.18, -0.03], [0.09, -0.02, 0.09]]}, {"site": "H3", "mean": 0.09, "tensor": [[0.11, -0.01, 0.05], [-0.01, 0.15, -0.11], [0.04, -0.09, 0.02]]}]}, "ground_state": {"method": "r²SCAN+rVV10", "program": "dft", "energy_above_hull_meV_per_atom": 208, "magnetic_order": "none"}, "notes_on_the_results": {"notes": ["Light that passes straight through the layers has indices of 1.553 and 1.653, which differ by 0.100."]}, "run_times": {"this_property": ["HSE06 single point (36 atoms, 6 k-points): 22 s on 16 vCPUs (Intel Xeon).", "HSE06 DFPT permittivity and Born charges with their ground state (36 atoms, 6 k-points, further k-points of its own for the field's response): 35 s on 16 vCPUs (AMD EPYC).", "Together these used 15 vCPU-minutes."]}}